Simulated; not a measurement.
{"formula": "Gd2V2O7", "space_group": "C2", "property": "lattice thermal conductivity", "of": {"temperature_K": 300}, "method": {"name": "harmonic phonons by finite displacements in r²SCAN+U", "program": "Our DFT code for the forces and phonopy 4.13 for the interpolation, with our own scripts for the force constants and sums", "known_error": "In our tests of r²SCAN, 11 of 136 crystals with a measured structure had an imaginary mode, and in 7 crystals whose lowest mode was at 20i to 73i cm⁻¹, VASP's lay within 9 cm⁻¹ of it."}, "notes": ["Wavevectors q are in the reciprocal axes of the conventional cell.", "The remaining notes are on the crystal's structure and ground state.", "The crystal's structure is within 0.1 Å of space group C2/m.", "In our tests on oxides, the gap in r²SCAN with a U missed measured ones by 0.5 eV on average, and was about as often too wide as too narrow.", "r²SCAN+U can choose the wrong magnetic order, or give one to a crystal that really has none.", "With a U, an order of the d orbitals can distort a crystal far more than it really does."], "caution": "Some of these results are doubtful; see the notes after them.", "values": {"conductivity_W_per_m_K": null}, "structure": {"cell": {"a": 6.91, "b": 9.417, "c": 5.131, "beta": 101.19}, "sites": [["Gd", "2a", 0, 0, 0], ["Gd", "2a", 0, 0.3843, 0], ["V", "4c", 0.236, 0.6909, 0.4077], ["O", "2b", 0, 0.6897, 0.5], ["O", "4c", 0.0931, 0.1941, 0.2782], ["O", "4c", 0.2339, 0.5359, 0.2084], ["O", "4c", 0.236, 0.8526, 0.2179]], "relaxed_in": "r²SCAN+U (U = 1 eV on V)", "starting_structure": "a calculated one from the Alexandria database"}, "ground_state": {"method": "r²SCAN+U", "program": "our DFT code", "energy_above_hull_meV_per_atom": 114, "magnetic_order": "ferrimagnetic", "kind_of_order_is_decided_in_this_method": false}, "notes_on_the_results": {"notes": ["No conductivity was calculated, since the Boltzmann equation needs every phonon to be real.", "There are imaginary modes at 6 of the 6 wavevectors that were calculated. The lowest calculated mode is 216i cm⁻¹ at q = (1/2, 1/2, 1/2). It has 61% of its kinetic energy on O and 33% on V. O moves furthest. So the crystal would distort at 0 K, unless zero-point motion prevents it. Heat can make such a structure stable, which harmonic phonons can't show.", "Its d or f orbitals are ordered, and how its modes split depends on which of their states the search found.", "The remaining notes are on the crystal's structure and ground state.", "The crystal's relaxation began in space group C2/m with 11 atoms in the primitive cell, and didn't keep that symmetry.", "Another structure of this formula, one from the Materials Project in space group Fd-3m, lies 53 meV per atom below the crystal.", "The magnetic order is undecided, since the lowest states are too close to rank with confidence.", "The gap depends on the order: in r²SCAN+U and on the same k-points, another state, with opposed spins and no net moment, has a gap that is 0.16 eV wider."]}, "run_times": {"this_property": ["Our DFT code, r²SCAN+U single point, 155 runs (spin-polarised): from 43 s (11 atoms, 360 k-points) to 3.7 min (22 atoms, 180 k-points) on 16 vCPUs (AMD EPYC), summing to 5.2 h.", "Our DFT code, PBEsol+U single point, 6 runs (11 atoms, spin-polarised): from 10 s (36 k-points, light settings) to 52 s (256 k-points) on 4 vCPUs (AMD EPYC), summing to 2.5 min.", "Our DFT code, PBEsol+U search for the lowest filling of the orbitals, 2 runs (11 atoms, 3×3×3 k-mesh, spin-polarised, light settings): 14 to 75 s each on 4 vCPUs (AMD EPYC).", "Our DFT code, PBEsol+U relaxation (11 atoms, 120 k-points, spin-polarised, 8 steps): 24 s on 16 vCPUs (AMD EPYC).", "Our DFT code, PBEsol+U single point with band energies, 2 runs (11 atoms, 240 k-points, spin-polarised): 18 s (bands at 35 k-points) and 33 s (bands at 223 k-points) on 16 vCPUs (AMD EPYC).", "Our DFT code, PBEsol+U DFPT permittivity and Born charges with their ground state (11 atoms, 144 k-points, 288-point k-mesh for the field's response in a reduced basis, 1,120-point k-mesh for the sum of the electric susceptibility, spin-polarised): 5.4 min on 16 vCPUs (AMD EPYC).", "phonopy, phonon spectrum and thermal properties from given force constants (11 atoms): 4 s on 4 vCPUs (AMD EPYC).", "phonopy, phonon density of states from given force constants (11 atoms): 3 s on 4 vCPUs (AMD EPYC).", "Together these used 85 vCPU-hours."]}}